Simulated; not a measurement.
{"formula": "Mn3Ga2O8", "space_group": "C2/m", "property": "magnetic ordering temperature, exchange couplings and magnons", "method": {"name": "r²SCAN+U (U = 1.7 eV on Mn) fit to collinear orders' energies, with a classical Monte Carlo", "program": "The DFT code and UppASD 6.0.2", "known_error": "On oxides and fluorides with a U it was mostly too low, and came within a quarter of the measured ordering temperature for 7 of 9 in our first test but only 1 of 11 in a second, where it gave 0.1 to 2 times the measured one, and it was far too high for a ferromagnetic iodide."}, "notes": ["These values belong to the calculated collinear order, which may well not be the real one, and another order would have others.", "The couplings are from the energies of collinear orders, with the relaxed crystal held. 26 runs were made, in cells of up to 26 atoms. The k-meshes have 32 to 64 points.", "The model leaves out anisotropy, which can hold a collinear order against a small gain.", "The Curie–Weiss temperature is much rougher than an ordering temperature, and can have the wrong sign where couplings compete.", "A coupling's neighbours are the number of such pairs that an atom of its first site has, on average.", "With a U the couplings and magnons may still be too strong. Classical spins order too low, which can hide that in the temperature.", "An element's sites are numbered as they come in the structure.", "The remaining notes are on the crystal's structure and ground state.", "In our tests on oxides, the gap in r²SCAN with a U missed measured ones by 0.5 eV on average, and was about as often too wide as too narrow.", "r²SCAN+U can choose the wrong magnetic order, or give one to a crystal that really has none."], "caution": "Some of these results are doubtful; see the notes after them.", "structure": {"cell": {"a": 9.516, "b": 5.592, "c": 5.311, "beta": 92.54}, "sites": [["Mn", "2a", 0, 0, 0], ["Mn", "4h", 0, 0.2524, 0.5], ["Ga", "4i", 0.2942, 0, 0.9292], ["O", "4i", 0.0907, 0, 0.325], ["O", "4i", 0.3928, 0, 0.6389], ["O", "8j", 0.1319, 0.2274, 0.882]], "relaxed_in": "r²SCAN+U (U = 1.7 eV on Mn)", "starting_structure": "a calculated one from the Alexandria database"}, "values": {"neel_temperature_K": null, "mean_field_temperature_K": null, "curie_weiss_temperature_K": 3.1, "model_keeps_the_order": false, "magnon_bandwidth_meV": null, "mean_spins_with_what_they_induce_μB": {"Mn1": 3.0, "Mn2": 4.0}, "chief_couplings": [{"pair": "Mn2–Mn2", "distance_Å": 2.77, "neighbours": 1, "spins": "opposed", "J_meV": -26.8}, {"pair": "Mn2–Mn2", "distance_Å": 2.82, "neighbours": 1, "spins": "parallel", "J_meV": -15.5}, {"pair": "Mn2–Mn2", "distance_Å": 4.76, "neighbours": 2, "spins": "half opposed", "J_meV": -0.04}, {"pair": "Mn2–Mn2", "distance_Å": 5.31, "neighbours": 2, "spins": "parallel", "J_meV": -1.3}, {"pair": "Mn2–Mn2", "distance_Å": 5.59, "neighbours": 2, "spins": "opposed", "J_meV": -0.5}, {"pair": "Mn2–Mn2", "distance_Å": 5.99, "neighbours": 2, "spins": "opposed", "J_meV": -0.06}, {"pair": "Mn2–Mn2", "distance_Å": 6.01, "neighbours": 2, "spins": "parallel", "J_meV": 0.16}, {"pair": "Mn2–Mn2", "distance_Å": 6.97, "neighbours": 2, "spins": "half opposed", "J_meV": -0.7}, {"pair": "Mn1–Mn2", "distance_Å": 3.01, "neighbours": 4, "spins": "parallel", "J_meV": 15.0}, {"pair": "Mn1–Mn2", "distance_Å": 4.95, "neighbours": 4, "spins": "opposed", "J_meV": 0.05}, {"pair": "Mn1–Mn2", "distance_Å": 5.52, "neighbours": 4, "spins": "half opposed", "J_meV": 0.6}, {"pair": "Mn1–Mn2", "distance_Å": 5.72, "neighbours": 4, "spins": "half opposed", "J_meV": 0.16}, {"pair": "Mn1–Mn1", "distance_Å": 5.31, "neighbours": 2, "spins": "parallel", "J_meV": 0.24}, {"pair": "Mn1–Mn1", "distance_Å": 5.52, "neighbours": 4, "spins": "half opposed", "J_meV": 0.8}, {"pair": "Mn1–Mn1", "distance_Å": 5.59, "neighbours": 2, "spins": "opposed", "J_meV": -0.41}]}, "ground_state": {"method": "r²SCAN+U", "program": "dft", "energy_above_hull_meV_per_atom": 12, "magnetic_order": "antiferromagnetic"}, "notes_on_the_results": {"notes": ["They are fitted to E = −Σ J e·e over pairs of unit vectors, so a positive J favours parallel spins. There are 16 couplings, out to 7.0 Å, which take in those of longer bonds. Of the couplings, 1 is too small to tell from none, and taken as none. The fit has no separate term for one bond within that reach. The fit misses the energies by 0.03 meV per spin, where those energies span 60 meV per spin.", "All of one atom's couplings add up to: Mn1 +61.1, Mn2 +40.2 meV. In such a sum each counts as positive where it favours this order. In the model, parallel spins lie 18 meV per spin above this order, with the structure held.", "Cooled in UppASD, the model ends in a spiral or canted state, 0.33 meV per spin below this order. That gain is 1.4% of the cooled state's energy. In that state the Mn2–Mn2 pairs at 2.82 Å that are parallel in this order have a mean cosine of +0.46, and the Mn1–Mn2 pairs at 3.01 Å that are parallel in this order have a mean cosine of +0.85.", "In a classical Monte Carlo (UppASD) the cooled state orders at 58 K, against 188 K in mean field. Since that state isn't the collinear order that was calculated, neither of its temperatures is given as a value.", "With the same couplings, quantum spins that all had one S would have mean-field and Curie–Weiss temperatures (S + 1)/S times as large as these classical ones. But the model's moments differ in size, and if the real spins do too, no such factor holds."]}, "run_times": {"this_property": ["r²SCAN+U single point, 19 runs (26 atoms, spin-polarised): from 8 s to 16 s (both of those: 32 k-points) on 16 vCPUs (AMD EPYC), summing to 3.7 min.", "r²SCAN+U single point, 7 runs (spin-polarised): from 15 s (13 atoms, 64 k-points) to 43 s (26 atoms, 32 k-points) on 4 vCPUs (AMD EPYC), summing to 3.2 min.", "UppASD, classical Heisenberg Monte Carlo temperature scan with the model's ground state (6 spins and 68 couplings per cell, supercells of some thousands of spins): 46 s on 16 vCPUs (Intel Xeon).", "Together these used 84 vCPU-minutes."]}}